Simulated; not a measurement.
{"formula": "Cs4KMn3Br12", "space_group": "Im-3m", "property": "magnetic ground state among collinear orders", "method": {"name": "r²SCAN+U+rVV10 (U = 1.7 eV on Mn)", "program": "dft", "known_error": "On oxides and halides with a U in our tests, it told rightly whether a magnet has a net moment or is an antiferromagnet in 158 of 184, missed measured ordered moments by 0.3 μB on average, and gave an order to 10 of 11 that really have none. Its competing phases and elements may have used any of our builds. Put on one zero, their energies agreed within 0.13 meV per atom in nine of ten, but about one magnetic run in fifty ended in another state."}, "notes": ["The moments are spins alone, and a site's is that within a sphere whose radius is about 0.4 of its atom's shortest bond.", "The polarisation is averaged over about 0.1 eV."], "caution": "Some of these results are doubtful; see the notes after them.", "values": {"magnetic_order": "ferromagnetic", "kind_of_order_is_decided_in_this_method": true, "net_moment_μB_per_formula_unit": 14.0, "magnetisation_T": 0.25, "site_moments_μB": {"Mn": 4.35}, "spin_polarisation_at_fermi_level_percent": 100, "whole_band_gap_of_the_insulating_spin_eV": 3.91, "list_of_orders": [{"order": "parallel spins", "energy_meV_per_magnetic_atom": 0}, {"order": "spins opposed in 1/6 of the Mn–Mn pairs at 5.49 Å", "energy_meV_per_magnetic_atom": 10.5}, {"order": "spins opposed in 2/3 of the Mn–Mn pairs at 5.49 Å", "energy_meV_per_magnetic_atom": 39}, {"order": "spins opposed in all of the Mn–Mn pairs at 5.49 Å", "energy_meV_per_magnetic_atom": 75}]}, "structure": {"cell": {"a": 10.975}, "sites": [["Cs", "8c", 0.25, 0.25, 0.25], ["K", "2a", 0, 0, 0], ["Mn", "6b", 0, 0.5, 0.5], ["Br", "12d", 0.25, 0, 0.5], ["Br", "12e", 0.2726, 0, 0]], "relaxed_in": "r²SCAN+U+rVV10 (U = 1.7 eV on Mn)", "starting_structure": "a calculated one from the Alexandria database"}, "ground_state": {"method": "r²SCAN+U+rVV10", "program": "dft", "energy_above_hull_meV_per_atom": 36}, "notes_on_the_results": {"notes": ["By their coarse meshes of k-points, the list's energies can be several meV off.", "The pairs that Br bridges at over 140° are Mn–Br–Mn at 5.49 Å (180°).", "This is the lowest state found from eight collinear starts. The list's distances and energies, per Mn, are from rougher runs with fewer k-points, on the structure relaxed from parallel spins. With the two compared states relaxed and with the full k-points, the best other state lies 5.6 meV per Mn higher. The best other state turns over less often than the simplest orders do, as with two layers up and two down, or unevenly, as with one spin in four. Against parallel spins, the lowest of the simplest lies at +27 meV per Mn with the full k-points.", "The electrons with a U may settle in several states, and this is the lowest that a search found in this cell.", "The ground state's Fermi level lies about 0.1 eV below a gap of about 3.2 eV, with 1 hole between them for every 20 atoms. A functional without exact exchange, or a high symmetry, can spread out a carrier that the real crystal traps. It is a half-metal, with its gap in the minority spin.", "The crystal comes out as a metal with its U, which suits insulators: a U favours moments, and an order of charges or orbitals that would open a gap can be missed."]}}